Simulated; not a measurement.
{"material": "amorphous SiO₂/largely crystalline HfO₂ with an oxide layer of 75% Mo and 25% Ti", "family": "dipole layers between amorphous silica and largely crystalline hafnia", "design": {"dopant": "Mo", "codopant": "Ti", "share": 25}, "added_cations_1e14_per_cm2": {"Mo": 5.44, "Ti": 1.81}, "method": "Learned potentials made this structure. NEP89 quenched the two films, and PET-MAD relaxed them, and then, with every mass set to 25 u, melted the middle of the stack at 5000 K, held it at 3200 K for 4.5 ps, cooled it to 1400 K in 9 ps and then to 100 K, and relaxed it. r²SCAN at 500 eV (PAW, Γ point, dipole correction) then relaxed it for up to 12 steps, towards 0.12 eV/Å. Atoms tagged 0 stayed where the potentials put them, and those tagged 2 moved as one body. The undoped stacks' and crystalline oxides' values were calculated beforehand in the DFT code, with the same PAW files. A threshold shift is the vacuum step of a blank, which is the same stack with a layer of HfO₂, less this stack's.", "check_against_measurements": "This method missed its check: for six elements, differences between mean shifts were 0.32 V off, where 0.25 was allowed and predicting no change gives 0.44. That supports a large change's direction, and not its size. The other quantities are unchecked. No measured shift was compared for Mo. Measured with Ti alone, in other stacks: about +0.25 V for 1 nm of its oxide (Maeng et al., Applied Physics Letters 96, 082905, 2010).", "limits": "There is no silicon channel, gate metal or fixed charge, and the layer was put at the interface by hand. The potentials have no explicit long-range electrostatics. PET-MAD's energies favour large dipoles more than r²SCAN's do, so it probably exaggerates differences between layers. The slab's free faces can set its gap. The melt's height is fixed by an assumed volume for each oxide, which the added thickness mostly repeats.", "note": "This is one small glass. Its step scatters from glass to glass by 0.6 to 1.2 V, depending on the layer, so only the mean of many is a prediction. A state's shares are as the DFT code divides it among the atoms, and another division would give other shares.", "zero_of_the_shifts": "The blank only adds HfO₂ to HfO₂, which should shift nothing, yet its vacuum step lies 0.26 ± 0.05 V from that of the stack with no layer, for an unknown cause. So the zero of these shifts is unsure by about that much, and those from the blank were mostly more negative than the measured ones.", "threshold_shift_of_all_cells_V": {"mean": -0.298, "standard_error": 0.073, "cells": 119, "mean_from_the_stack_with_no_layer": -0.015}, "r2SCAN": {"vacuum_step_hafnia_less_silica_eV": -0.497, "slab_gap_eV": 1.954, "highest_filled_state_shares": {"O": 0.96, "Si": 0.0, "Hf": 0.04, "Mo": 0.0, "Ti": 0.0}, "lowest_empty_state_shares": {"O": 0.38, "Si": 0.01, "Hf": 0.04, "Mo": 0.54, "Ti": 0.03}, "threshold_shift_V": -1.325, "largest_force_left_eV_per_angstrom": 0.084, "dopants": {"Mo": {"effective_coordination_number": 4.02, "oxygen_bond_angstrom": 1.788, "share_of_its_oxygens_on_Si": 0.2, "share_of_its_oxygens_on_Hf": 0.52}, "Ti": {"effective_coordination_number": 4.21, "oxygen_bond_angstrom": 1.864, "share_of_its_oxygens_on_Si": 0.2, "share_of_its_oxygens_on_Hf": 0.6}}, "Si_O_Si_bridges": 44, "oxygens_on_one_Si": 8, "O_O_bonds": 0}, "structure_from_the_learned_potentials": {"cell_angstrom": [10.5, 10.5, 30.0], "elements": "O O Si O O O O O O Si Si Si Si O O Si O Si O O O Si Si O O Si O O Si O O O O Si O Si Si O O Si O O O O O O O O Si O O O Si O O O O Si Si Si Si O Si Si O O O O O Si O O Hf O O Hf O Hf Hf O O O Hf Hf O O Hf O Hf O Hf O O O Hf O Hf O O O O O Hf O O O O O O O O O O O O O O O O Hf O O Hf Hf O O O Hf O O Hf Hf O O O Hf O O Hf Hf O Hf Hf Hf O Mo O Mo O O O O Mo Mo O O O O O O O O O O O O O Mo Ti O Ti Mo O O", "tags": "110010010100100011101110111010101001111001101001011001010110000100111010212121212121211122222212111112212222111211112111111211222211222212212122111111111111111111111111111111", "positions_angstrom": [[1.71, 2.299, 10.159], [4.244, 8.54, 9.661], [0.344, 5.976, 5.995], [9.718, 9.804, 5.184], [4.412, 2.859, 10.322], [4.152, 6.838, 7.682], [7.251, 0.693, 5.068], [10.363, 4.666, 11.934], [0.529, 8.757, 7.302], [6.602, 9.009, 10.76], [0.458, 9.596, 8.674], [3.5, 6.407, 6.255], [7.094, 6.006, 10.193], [6.832, 5.11, 6.545], [0.654, 3.058, 7.727], [5.507, 4.121, 6.414], [6.7, 10.171, 9.586], [9.245, 10.044, 11.036], [8.002, 5.639, 8.921], [6.113, 8.684, 7.688], [3.01, 1.754, 8.252], [5.624, 3.55, 9.498], [10.198, 8.451, 13.284], [4.323, 5.068, 5.798], [0.235, 9.108, 14.691], [3.044, 9.337, 10.398], [7.977, 5.81, 11.533], [5.189, 3.599, 7.922], [1.413, 1.971, 8.566], [5.562, 2.706, 5.542], [4.291, 8.269, 14.153], [8.28, 10.356, 7.271], [8.956, 1.131, 10.878], [6.818, 10.139, 7.954], [4.544, 0.043, 5.152], [3.282, 1.833, 9.886], [8.099, 6.649, 14.522], [6.634, 7.531, 10.115], [9.658, 9.403, 9.605], [5.759, 1.071, 5.705], [3.595, 9.379, 7.302], [4.6, 2.489, 14.093], [6.976, 2.689, 9.875], [9.48, 6.137, 6.925], [3.541, 0.374, 10.482], [8.721, 3.647, 7.275], [3.735, 7.748, 5.293], [1.678, 9.13, 9.618], [0.486, 8.895, 5.668], [8.187, 3.289, 12.185], [10.309, 9.65, 12.209], [1.92, 6.02, 6.473], [4.563, 8.34, 8.106], [8.289, 7.12, 16.038], [1.916, 9.595, 5.223], [5.808, 5.029, 10.132], [0.292, 7.362, 5.099], [4.209, 9.19, 12.856], [7.676, 2.084, 11.229], [8.717, 0.44, 5.8], [3.476, 9.358, 5.674], [0.119, 4.393, 5.516], [10.071, 3.192, 6.51], [8.814, 4.737, 12.412], [9.642, 1.796, 5.798], [0.574, 0.648, 8.298], [2.929, 8.811, 11.923], [2.554, 4.976, 13.091], [6.646, 1.267, 12.167], [8.234, 5.179, 7.412], [7.969, 9.242, 11.557], [5.866, 0.78, 7.301], [6.638, 5.962, 23.405], [0.97, 0.451, 16.914], [4.889, 7.075, 23.114], [8.431, 0.103, 20.692], [6.637, 4.589, 24.878], [4.714, 2.447, 20.954], [1.391, 3.298, 24.506], [5.835, 9.188, 20.308], [3.14, 4.589, 24.876], [6.619, 1.051, 21.119], [8.39, 8.548, 24.501], [4.847, 7.705, 21.068], [1.392, 9.803, 22.919], [7.391, 2.115, 14.902], [5.71, 10.412, 18.811], [0.107, 3.443, 20.765], [3.138, 5.962, 23.403], [3.139, 9.839, 24.877], [10.139, 0.715, 23.401], [10.139, 4.591, 24.878], [3.139, 2.148, 24.932], [6.639, 7.398, 24.93], [1.277, 9.199, 20.761], [1.391, 4.553, 22.922], [3.054, 7.23, 18.544], [6.244, 5.169, 17.278], [2.617, 5.406, 18.736], [2.794, 10.247, 15.254], [9.253, 2.699, 17.158], [8.387, 4.553, 22.923], [8.39, 3.298, 24.505], [4.378, 1.543, 19.166], [10.139, 2.15, 24.93], [3.138, 7.398, 24.928], [4.889, 1.826, 23.115], [10.139, 7.401, 24.929], [4.274, 4.66, 15.4], [2.859, 3.359, 20.891], [8.16, 6.984, 18.915], [8.388, 9.803, 22.917], [7.852, 9.981, 18.924], [1.58, 0.118, 19.462], [3.164, 8.536, 20.248], [3.126, 0.892, 21.394], [8.389, 7.077, 23.114], [3.143, 6.16, 21.333], [4.947, 6.822, 19.213], [4.508, 9.172, 15.95], [10.492, 5.085, 18.893], [6.464, 6.367, 21.259], [1.419, 1.832, 20.743], [6.639, 0.712, 23.405], [6.459, 6.338, 14.472], [5.609, 3.905, 20.082], [10.138, 9.841, 24.871], [1.39, 8.548, 24.502], [4.889, 9.8, 22.92], [1.391, 1.83, 23.114], [8.052, 8.463, 17.514], [1.706, 5.003, 20.486], [4.89, 4.551, 22.92], [6.64, 2.148, 24.931], [6.64, 9.839, 24.876], [4.89, 8.546, 24.504], [8.151, 4.174, 19.269], [8.389, 1.829, 23.114], [3.139, 0.712, 23.406], [2.678, 1.257, 18.0], [1.389, 7.078, 23.113], [6.507, 5.501, 19.469], [10.138, 5.963, 23.406], [4.89, 3.297, 24.503], [4.167, 0.31, 13.194], [5.358, 5.815, 15.902], [6.152, 8.984, 17.277], [1.402, 5.713, 12.107], [5.515, 9.076, 11.927], [5.763, 0.007, 15.152], [1.725, 1.951, 13.706], [3.022, 2.167, 16.242], [9.697, 3.392, 19.069], [3.087, 1.46, 14.552], [9.088, 1.744, 19.61], [0.705, 7.248, 12.924], [8.751, 5.259, 13.962], [8.586, 10.417, 16.315], [4.34, 7.132, 16.65], [1.132, 7.506, 19.443], [2.174, 8.226, 16.826], [8.735, 7.836, 13.605], [2.088, 5.999, 10.592], [9.737, 8.719, 20.545], [10.332, 6.042, 21.244], [10.146, 8.607, 17.469], [3.921, 10.042, 17.741], [0.841, 9.305, 16.385], [9.876, 6.973, 19.81], [6.655, 1.501, 17.61], [5.895, 1.255, 13.828], [7.998, 1.566, 16.49], [10.376, 0.55, 21.358], [1.336, 2.545, 18.779]]}, "structure_after_r2SCAN": {"cell_angstrom": [10.5, 10.5, 30.0], "elements": "O O Si O O O O O O Si Si Si Si O O Si O Si O O O Si Si O O Si O O Si O O O O Si O Si Si O O Si O O O O O O O O Si O O O Si O O O O Si Si Si Si O Si Si O O O O O Si O O Hf O O Hf O Hf Hf O O O Hf Hf O O Hf O Hf O Hf O O O Hf O Hf O O O O O Hf O O O O O O O O O O O O O O O O Hf O O Hf Hf O O O Hf O O Hf Hf O O O Hf O O Hf Hf O Hf Hf Hf O Mo O Mo O O O O Mo Mo O O O O O O O O O O O O O Mo Ti O Ti Mo O O", "tags": "110010010100100011101110111010101001111001101001011001010110000100111010212121212121211122222212111112212222111211112111111211222211222212212122111111111111111111111111111111", "positions_angstrom": [[1.724, 2.288, 10.149], [4.245, 8.538, 9.662], [0.344, 5.976, 5.995], [9.718, 9.804, 5.184], [4.405, 2.906, 10.306], [4.152, 6.838, 7.682], [7.251, 0.693, 5.068], [10.445, 4.886, 11.92], [0.529, 8.757, 7.302], [6.652, 9.061, 10.771], [0.458, 9.596, 8.674], [3.5, 6.407, 6.255], [7.103, 6.05, 10.193], [6.832, 5.11, 6.545], [0.654, 3.058, 7.727], [5.507, 4.121, 6.414], [6.724, 10.203, 9.58], [9.286, 10.109, 11.048], [8.002, 5.65, 8.918], [6.113, 8.684, 7.688], [3.014, 1.767, 8.229], [5.63, 3.595, 9.508], [10.323, 8.632, 13.361], [4.323, 5.068, 5.798], [0.388, 9.317, 14.74], [3.076, 9.373, 10.41], [7.985, 5.871, 11.534], [5.189, 3.599, 7.922], [1.419, 1.967, 8.559], [5.562, 2.706, 5.542], [4.413, 8.44, 14.208], [8.28, 10.356, 7.271], [8.993, 1.192, 10.843], [6.818, 10.139, 7.954], [4.544, 0.043, 5.152], [3.301, 1.852, 9.864], [8.262, 6.798, 14.604], [6.677, 7.585, 10.123], [9.677, 9.412, 9.63], [5.759, 1.071, 5.705], [3.595, 9.379, 7.302], [4.749, 2.623, 14.163], [6.992, 2.766, 9.928], [9.48, 6.137, 6.925], [3.608, 0.401, 10.444], [8.721, 3.647, 7.275], [3.735, 7.748, 5.293], [1.697, 9.181, 9.632], [0.486, 8.895, 5.668], [8.353, 3.383, 12.173], [10.362, 9.788, 12.232], [1.92, 6.02, 6.473], [4.563, 8.34, 8.106], [8.515, 7.246, 16.12], [1.916, 9.595, 5.223], [5.803, 5.089, 10.117], [0.292, 7.362, 5.099], [4.291, 9.337, 12.89], [7.76, 2.181, 11.257], [8.717, 0.44, 5.8], [3.476, 9.358, 5.674], [0.119, 4.393, 5.516], [10.071, 3.192, 6.51], [8.897, 4.869, 12.416], [9.642, 1.796, 5.798], [0.574, 0.648, 8.298], [3.0, 8.926, 11.966], [2.706, 5.154, 12.936], [6.778, 1.374, 12.252], [8.234, 5.179, 7.412], [8.015, 9.306, 11.574], [5.866, 0.78, 7.301], [6.874, 6.138, 23.548], [1.195, 0.586, 17.04], [5.125, 7.251, 23.257], [8.663, 0.284, 20.798], [6.872, 4.765, 25.02], [4.964, 2.568, 21.078], [1.626, 3.474, 24.648], [5.974, 9.38, 20.389], [3.376, 4.765, 25.019], [6.859, 1.224, 21.273], [8.625, 8.724, 24.644], [5.055, 7.874, 21.202], [1.627, 9.979, 23.061], [7.558, 2.288, 15.004], [5.921, 10.552, 18.861], [0.327, 3.607, 20.894], [3.373, 6.138, 23.545], [3.374, 10.015, 25.02], [10.375, 0.891, 23.544], [10.374, 4.767, 25.021], [3.375, 2.324, 25.074], [6.875, 7.574, 25.073], [1.488, 9.376, 20.894], [1.626, 4.729, 23.064], [3.25, 7.403, 18.672], [6.506, 5.346, 17.423], [2.821, 5.586, 18.878], [2.93, 10.348, 15.323], [9.456, 2.922, 17.272], [8.623, 4.729, 23.065], [8.625, 3.474, 24.647], [4.608, 1.676, 19.279], [10.375, 2.326, 25.072], [3.374, 7.574, 25.07], [5.125, 2.003, 23.257], [10.375, 7.577, 25.072], [4.537, 4.727, 15.586], [3.1, 3.518, 21.023], [8.392, 7.158, 19.024], [8.623, 9.979, 23.06], [8.049, 10.108, 19.042], [1.823, 0.288, 19.597], [3.356, 8.687, 20.393], [3.354, 1.057, 21.531], [8.624, 7.254, 23.256], [3.362, 6.339, 21.471], [5.148, 6.975, 19.353], [4.666, 9.28, 16.024], [10.716, 5.25, 19.031], [6.701, 6.559, 21.388], [1.65, 2.002, 20.881], [6.874, 0.888, 23.547], [6.618, 6.52, 14.596], [5.818, 4.066, 20.219], [10.374, 10.017, 25.013], [1.626, 8.724, 24.644], [5.124, 9.976, 23.063], [1.626, 2.006, 23.257], [8.271, 8.608, 17.608], [1.949, 5.16, 20.64], [5.126, 4.727, 23.062], [6.875, 2.324, 25.073], [6.875, 10.015, 25.019], [5.125, 8.722, 24.646], [8.372, 4.349, 19.435], [8.624, 2.005, 23.256], [3.374, 0.888, 23.548], [2.893, 1.417, 18.131], [1.624, 7.254, 23.255], [6.717, 5.665, 19.622], [10.374, 6.139, 23.548], [5.126, 3.473, 24.646], [4.265, 0.45, 13.232], [5.585, 5.936, 16.049], [6.372, 9.127, 17.309], [1.486, 5.931, 12.073], [5.558, 9.166, 11.918], [5.868, 0.161, 15.212], [1.854, 2.091, 13.858], [3.216, 2.259, 16.332], [9.918, 3.576, 19.204], [3.242, 1.573, 14.638], [9.31, 1.9, 19.722], [0.824, 7.418, 13.001], [8.848, 5.405, 13.963], [8.788, 10.635, 16.435], [4.55, 7.253, 16.762], [1.321, 7.728, 19.513], [2.391, 8.37, 16.912], [8.865, 8.004, 13.685], [2.083, 6.293, 10.537], [9.943, 8.9, 20.662], [10.592, 6.233, 21.378], [10.355, 8.772, 17.481], [4.118, 10.186, 17.812], [1.08, 9.469, 16.429], [10.103, 7.148, 19.938], [6.878, 1.68, 17.726], [6.073, 1.427, 13.943], [8.211, 1.779, 16.601], [10.617, 0.71, 21.492], [1.567, 2.706, 18.913]]}, "run_times": ["melt and quench of 2 cells with the learned potential PET-MAD, 64 runs (174 atoms): 2,381 to 6,620 s each on 4 vCPUs (AMD EPYC, Intel Xeon).", "r²SCAN relaxation, 127 runs (174 atoms): 99 to 1,526 s each on 16 vCPUs (AMD EPYC, Intel Xeon).", "HSE06 single point, 4 runs (174 atoms): 614 to 946 s each on 16 vCPUs (AMD EPYC, Intel Xeon)."]}